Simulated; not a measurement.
{"formula": "C12H18ClIrO", "space_group": "P-1", "property": "spin–orbit splittings at the band edges", "method": {"name": "r²SCAN with spin–orbit coupling", "program": "dft", "known_error": "In our tests on 11 semiconductors with no atom heavier than tellurium, r²SCAN's split-off energies were typically 5% under the measured ones (in Carrier and Wei, arXiv:cond-mat/0403409), while its gaps are usually too narrow, and its spin splittings have had only one test against measurement (Sakano et al., arXiv:1205.3005)."}, "notes": ["The bands, and so the gap, were made self-consistent with spin–orbit coupling, with no atom moved.", "The crystal has an inversion, which with time reversal keeps every level twofold, so no band's spins are split.", "Coordinates of k are in the reciprocal axes of the conventional cell.", "The remaining notes are on the crystal's structure and ground state.", "In a crystal of molecules, the gap in r²SCAN+rVV10 was typically 35 to 45% narrower than by G₀W₀ in our tests."], "values": {"r²SCAN_gap_without_the_coupling_eV": 3.01, "r²SCAN_gap_with_the_coupling_eV": 2.99, "valence_top_at": "near k = (0.08, −0.25, 0.33)", "conduction_bottom_at": "Γ", "valence_spin_splitting_meV": 0, "valence_spin_splitting_coefficient_α_eV_Å": 0, "conduction_spin_splitting_meV": 0, "conduction_spin_splitting_coefficient_α_eV_Å": 0}, "structure": {"cell": {"a": 7.477, "b": 7.98, "c": 11.585, "alpha": 77.5, "beta": 79.03, "gamma": 67.22}, "sites": [["Ir", "2i", 0.1355, 0.3555, 0.2704], ["H", "2i", 0.0032, 0.1465, 0.4577], ["H", "2i", 0.009, 0.8158, 0.1568], ["H", "2i", 0.0823, 0.7536, 0.0122], ["H", "2i", 0.1685, 0.2236, 0.5036], ["H", "2i", 0.1426, 0.7603, 0.3395], ["H", "2i", 0.2214, 0.8388, 0.0756], ["H", "2i", 0.1851, 0.504, 0.936], ["H", "2i", 0.2565, 0.0418, 0.4167], ["H", "2i", 0.2418, 0.265, 0.986], ["H", "2i", 0.3041, 0.5878, 0.435], ["H", "2i", 0.3102, 0.9593, 0.8941], ["H", "2i", 0.2959, 0.7729, 0.6382], ["H", "2i", 0.3938, 0.7205, 0.3127], ["H", "2i", 0.429, 0.3492, 0.9172], ["H", "2i", 0.4252, 0.0387, 0.7581], ["H", "2i", 0.4279, 0.9208, 0.599], ["H", "2i", 0.4635, 0.0144, 0.1105], ["H", "2i", 0.4867, 0.2842, 0.4632], ["C", "2i", 0.1086, 0.4907, 0.6804], ["C", "2i", 0.1394, 0.1719, 0.4321], ["C", "2i", 0.1339, 0.7513, 0.0945], ["C", "2i", 0.2525, 0.5621, 0.1473], ["C", "2i", 0.287, 0.6528, 0.3428], ["C", "2i", 0.2925, 0.379, 0.9775], ["C", "2i", 0.3182, 0.5156, 0.2648], ["C", "2i", 0.3248, 0.3994, 0.0958], ["C", "2i", 0.4422, 0.2499, 0.1794], ["C", "2i", 0.4451, 0.3245, 0.2799], ["C", "2i", 0.4436, 0.7762, 0.6172], ["C", "2i", 0.4522, 0.9438, 0.8416], ["O", "2i", 0.2592, 0.3837, 0.652], ["Cl", "2i", 0.03, 0.1517, 0.2006]], "relaxed_in": "r²SCAN+rVV10", "starting_structure": "a measured one from the Crystallography Open Database"}, "ground_state": {"method": "r²SCAN+rVV10", "program": "dft", "energy_above_hull_meV_per_atom": 111, "magnetic_order": "none"}, "notes_on_the_results": {"notes": ["Without the coupling, neither edge is a threefold level that lies clear of the other bands, so no split-off energy is given.", "The remaining notes are on the crystal's structure and ground state.", "Its volume ends 6% smaller than in the measured structure from which it began. The calculation leaves out thermal and zero-point expansion."]}, "run_times": {"this_property": ["r²SCAN single point, 2 runs (66 atoms): 10 s (18 k-points) and 16 s (75 k-points) on 16 vCPUs.", "r²SCAN single point with band energies, 3 runs (66 atoms, 18 k-points): from 25 s (bands at 15 k-points) to 56 s (bands at 88 k-points) on 16 vCPUs (Intel Xeon), summing to 1.9 min.", "r²SCAN+SOC single point with band energies (66 atoms, 18 k-points, with a search for the band edges over many further k-points): 21 s on 16 vCPUs (AMD EPYC).", "Together these used 42 vCPU-minutes."]}}